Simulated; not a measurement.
{"material": "amorphous Ga₁O₁.₂₉N₀.₁₄ on InAs", "family": "amorphous insulators on silicon, germanium and other cubic channels", "design": {"channel": "InAs", "host": "Ga", "guest": null, "share": 0.3, "nitrogen": 0.1}, "what": "one periodic stack of amorphous Ga₁O₁.₂₉N₀.₁₄ and InAs(001), with two interfaces", "formula": "Ga76In48As40N12O108", "method": "A stack is periodic, with two abrupt interfaces on InAs(001), and has no native oxide, interlayer, hydrogen or fixed charge. Both of the channel's faces end in In. The insulator has just enough extra anions to take the electrons of the faces' cut bonds. The insulator was melted and quenched between the faces by the learned potential PET-MAD, with every mass set to 25 u, under restraints that keep the channel whole, its back bonds free of anions, the anions apart and the film unpolarised. Then r²SCAN relaxed it for up to about eight steps at one k-point, with the channel's inner planes held, and lined up the two sides by the potentials at their atoms. The insulator's edges are medians over 6 cells of the glass alone, which PET-MAD quenched and r²SCAN relaxed. They are from PBE0 with 1/ε∞ of exact exchange, in one snapshot of PET-MAD's zero-point and 300 K vibrations. The channel's edges are HSE06's at r²SCAN's lattice, with the valence edge raised as spin–orbit coupling raises r²SCAN's. The code is our DFT code, but for the channel's lattice and spin–orbit shift and the glass's ε∞, which are VASP's.", "check_against_measurements": {"summary": "This method failed its check, against internal photoemission from one group on 12 channels and photoemission from seven groups on silicon. Between channels, a change in the insulator's conduction edge over the channel's valence edge was 0.68 eV off (root mean square), where 0.5 was allowed and predicting no change gives 0.70. A change of insulator was 0.69 eV off for electrons, against 0.64, and 0.87 for holes, against 0.92. Without silica, both were about twice as far off as predicting no change. Against internal photoemission, the conduction edges of insulators other than silica lay 0.5 eV too low on silicon, on average, and 0.5 eV too high on germanium. Barriers for holes were 0.7 eV too high on average, and Al₂O₃'s and HfO₂'s on silicon 0.9 to 2.3 eV too high. Nine of the alloy channels weren't compared, SiGe among them. The channel's gap, which the barrier for electrons subtracts, is unchecked, as are the density, the permittivity and the bonds.", "properties": {}}, "caveats": ["The potential feels no long-range field, and it sets where the ions near the interface end up, and so the interface's dipole. Melting eight pairs again in r²SCAN moved their mean barriers by up to 0.7 eV, and the standard errors leave that out.", "A stack has a gap if r²SCAN gives it over 0.3 eV at its one k-point. The others are averaged in, and the mean is unsound if they are the majority.", "By our own rule, a cell is partly crystallised if its cations' strongest Bragg peak is over half a perfect crystal's. Glassy ones have 0.15 to 0.4 of it, and some lie between.", "The hybrid's gaps of these glasses can miss those of real films by about 2 eV either way. Silica's is 9.9 eV against a measured 8.9 (Afanas'ev and Stesmans, 2000)."], "this_stack": {"electron_barrier_ev": 1.245, "hole_barrier_ev": 2.812, "r2scan_gap_at_one_k_point_ev": 1.115}, "mean_of_all_stacks": {"electron_barrier_ev": 1.185, "hole_barrier_ev": 2.867, "percent_with_a_gap": 100.0}, "partly_crystallised": false, "strongest_bragg_peak_of_the_cations": 0.152, "mean_atom_of_the_channel_faces": {"bonds_to_insulator_anions": 2.562, "bonds_to_insulator_cations": 0.438, "bonds_along_the_face": 0.0, "share_with_under_four_bonds": 0.0}, "largest_force_left_ev_angstrom": 0.067, "quench_ps": 15.3, "structure_from_learned_potential": {"lattice_angstrom": [[12.219, 0.0, 0.0], [0.0, 12.219, 0.0], [0.0, 0.0, 34.431]], "sites_fractional": [["In", 0.9898, 0.0154, 0.4391], ["In", 0.2334, 0.2426, 0.4389], ["In", 0.9953, 0.4859, 0.4483], ["In", 0.2523, 0.7231, 0.4486], ["In", 0.5359, 0.0238, 0.4476], ["In", 0.7424, 0.2529, 0.4518], ["In", 0.4781, 0.4864, 0.4344], ["In", 0.7859, 0.7948, 0.4373], ["As", 0.117, 0.3758, 0.3973], ["As", 0.3801, 0.1196, 0.4038], ["As", 0.128, 0.8698, 0.4062], ["As", 0.3715, 0.6303, 0.3946], ["As", 0.6292, 0.3714, 0.3989], ["As", 0.862, 0.1371, 0.3976], ["As", 0.6285, 0.8857, 0.3961], ["As", 0.8817, 0.6256, 0.4031], ["In", 0.996, 0.249, 0.3539], ["In", 0.2496, 0.9934, 0.3579], ["In", 0.0067, 0.7505, 0.3569], ["In", 0.2468, 0.4985, 0.3539], ["In", 0.5007, 0.249, 0.3556], ["In", 0.7539, 0.0051, 0.3523], ["In", 0.5037, 0.7542, 0.3535], ["In", 0.7519, 0.5021, 0.3561], ["As", 0.125, 0.125, 0.3105], ["As", 0.375, 0.375, 0.3105], ["As", 0.125, 0.625, 0.3105], ["As", 0.375, 0.875, 0.3105], ["As", 0.625, 0.125, 0.3105], ["As", 0.875, 0.375, 0.3105], ["As", 0.625, 0.625, 0.3105], ["As", 0.875, 0.875, 0.3105], ["In", 0.0, 0.0, 0.2662], ["In", 0.25, 0.25, 0.2662], ["In", 0.0, 0.5, 0.2662], ["In", 0.25, 0.75, 0.2662], ["In", 0.5, 0.0, 0.2662], ["In", 0.75, 0.25, 0.2662], ["In", 0.5, 0.5, 0.2662], ["In", 0.75, 0.75, 0.2662], ["As", 0.125, 0.375, 0.2218], ["As", 0.375, 0.125, 0.2218], ["As", 0.125, 0.875, 0.2218], ["As", 0.375, 0.625, 0.2218], ["As", 0.625, 0.375, 0.2218], ["As", 0.875, 0.125, 0.2218], ["As", 0.625, 0.875, 0.2218], ["As", 0.875, 0.625, 0.2218], ["In", 0.0, 0.25, 0.1774], ["In", 0.25, 0.0, 0.1774], ["In", 0.0, 0.75, 0.1774], ["In", 0.25, 0.5, 0.1774], ["In", 0.5, 0.25, 0.1774], ["In", 0.75, 0.0, 0.1774], ["In", 0.5, 0.75, 0.1774], ["In", 0.75, 0.5, 0.1774], ["As", 0.125, 0.125, 0.1331], ["As", 0.375, 0.375, 0.1331], ["As", 0.125, 0.625, 0.1331], ["As", 0.375, 0.875, 0.1331], ["As", 0.625, 0.125, 0.1331], ["As", 0.875, 0.375, 0.1331], ["As", 0.625, 0.625, 0.1331], ["As", 0.875, 0.875, 0.1331], ["In", 0.9957, 0.0051, 0.0867], ["In", 0.2536, 0.2419, 0.0865], ["In", 0.997, 0.4988, 0.0857], ["In", 0.2489, 0.7518, 0.0922], ["In", 0.5036, 0.9992, 0.0869], ["In", 0.7581, 0.2418, 0.0893], ["In", 0.5028, 0.4996, 0.0899], ["In", 0.7518, 0.7485, 0.0843], ["As", 0.1223, 0.3698, 0.0418], ["As", 0.3985, 0.1403, 0.0416], ["As", 0.1362, 0.8766, 0.0458], ["As", 0.3826, 0.6379, 0.0507], ["As", 0.6499, 0.3893, 0.0495], ["As", 0.8809, 0.1366, 0.0386], ["As", 0.622, 0.8696, 0.0387], ["As", 0.8796, 0.6222, 0.034], ["In", 0.9963, 0.2868, 0.9859], ["In", 0.3, 0.9758, 0.0087], ["In", 0.0442, 0.7309, 0.9995], ["In", 0.2679, 0.5008, 0.0109], ["In", 0.539, 0.2959, 0.9961], ["In", 0.7289, 0.0249, 0.0003], ["In", 0.4887, 0.7403, 0.9935], ["In", 0.7373, 0.4995, 0.9886], ["O", 0.8487, 0.0593, 0.6793], ["O", 0.5212, 0.7301, 0.5464], ["Ga", 0.7931, 0.6199, 0.7789], ["Ga", 0.5947, 0.3157, 0.6853], ["Ga", 0.934, 0.885, 0.5175], ["O", 0.7943, 0.9187, 0.5456], ["O", 0.3245, 0.8771, 0.5635], ["O", 0.0598, 0.3494, 0.9265], ["O", 0.3928, 0.6475, 0.9475], ["N", 0.8581, 0.9305, 0.4716], ["Ga", 0.0871, 0.3961, 0.6502], ["N", 0.9818, 0.3435, 0.6192], ["N", 0.2018, 0.7763, 0.9099], ["Ga", 0.2022, 0.8564, 0.7752], ["O", 0.7002, 0.2654, 0.6521], ["Ga", 0.5801, 0.2216, 0.5227], ["Ga", 0.4987, 0.3721, 0.5756], ["Ga", 0.1707, 0.3198, 0.8929], ["O", 0.496, 0.2584, 0.9357], ["O", 0.0286, 0.4617, 0.5085], ["O", 0.0431, 0.7636, 0.6136], ["Ga", 0.3507, 0.324, 0.9462], ["Ga", 0.3114, 0.9911, 0.7085], ["Ga", 0.2326, 0.4393, 0.7253], ["O", 0.2799, 0.8498, 0.7249], ["O", 0.3685, 0.6519, 0.5932], ["Ga", 0.4034, 0.2257, 0.8732], ["O", 0.1492, 0.5964, 0.4658], ["O", 0.8191, 0.6368, 0.8336], ["Ga", 0.6888, 0.5432, 0.6548], ["Ga", 0.9304, 0.3456, 0.5181], ["O", 0.0144, 0.8802, 0.6835], ["O", 0.5721, 0.4632, 0.6745], ["O", 0.6026, 0.1232, 0.9797], ["O", 0.7421, 0.689, 0.5682], ["Ga", 0.7682, 0.8295, 0.5872], ["O", 0.8083, 0.0093, 0.941], ["Ga", 0.6017, 0.632, 0.5745], ["O", 0.2243, 0.9865, 0.9523], ["Ga", 0.0749, 0.6222, 0.6345], ["O", 0.3564, 0.4328, 0.6922], ["Ga", 0.3727, 0.0682, 0.7973], ["O", 0.7418, 0.3898, 0.8807], ["Ga", 0.2689, 0.7004, 0.7082], ["Ga", 0.9877, 0.3283, 0.7527], ["Ga", 0.3732, 0.5728, 0.7852], ["Ga", 0.7498, 0.9876, 0.8912], ["Ga", 0.2715, 0.3226, 0.8086], ["Ga", 0.3711, 0.932, 0.6143], ["O", 0.9342, 0.4612, 0.8691], ["O", 0.3527, 0.4461, 0.8173], ["O", 0.5517, 0.5811, 0.4786], ["O", 0.0116, 0.9808, 0.8951], ["Ga", 0.1226, 0.8481, 0.6487], ["O", 0.4196, 0.0906, 0.8975], ["O", 0.1232, 0.0906, 0.8235], ["O", 0.8611, 0.3755, 0.728], ["O", 0.391, 0.4182, 0.6093], ["Ga", 0.4944, 0.9731, 0.8666], ["Ga", 0.9872, 0.8433, 0.7406], ["Ga", 0.7166, 0.9696, 0.5007], ["O", 0.1802, 0.5048, 0.6255], ["O", 0.2025, 0.0916, 0.6889], ["O", 0.3769, 0.7409, 0.4915], ["O", 0.0859, 0.5719, 0.8181], ["Ga", 0.8304, 0.9607, 0.8071], ["O", 0.8887, 0.3346, 0.4674], ["O", 0.2708, 0.2192, 0.6185], ["O", 0.4045, 0.6584, 0.6835], ["Ga", 0.0521, 0.734, 0.5603], ["O", 0.8173, 0.1738, 0.5991], ["O", 0.0634, 0.1982, 0.7456], ["Ga", 0.1759, 0.1, 0.6364], ["Ga", 0.0552, 0.1093, 0.8688], ["O", 0.2239, 0.0922, 0.5482], ["Ga", 0.8558, 0.209, 0.829], ["O", 0.1721, 0.1655, 0.8952], ["Ga", 0.2464, 0.6465, 0.9341], ["Ga", 0.9129, 0.3517, 0.9071], ["O", 0.2644, 0.3145, 0.7557], ["O", 0.5012, 0.4933, 0.8957], ["N", 0.2507, 0.5862, 0.747], ["O", 0.4675, 0.2481, 0.6632], ["O", 0.5272, 0.8425, 0.8372], ["O", 0.1462, 0.3423, 0.839], ["Ga", 0.3659, 0.499, 0.8686], ["Ga", 0.6188, 0.8941, 0.6554], ["Ga", 0.1233, 0.1639, 0.5155], ["O", 0.3208, 0.0965, 0.7477], ["Ga", 0.4668, 0.5296, 0.7057], ["O", 0.2781, 0.4726, 0.5375], ["Ga", 0.5499, 0.741, 0.4933], ["Ga", 0.9675, 0.2088, 0.5948], ["Ga", 0.9574, 0.0005, 0.9469], ["O", 0.1832, 0.6579, 0.5501], ["O", 0.746, 0.479, 0.7936], ["Ga", 0.8691, 0.9143, 0.6714], ["Ga", 0.2876, 0.5237, 0.5893], ["O", 0.3926, 0.6472, 0.8318], ["O", 0.0334, 0.1212, 0.9637], ["O", 0.3332, 0.923, 0.799], ["Ga", 0.0911, 0.5994, 0.7645], ["N", 0.7611, 0.8559, 0.6377], ["Ga", 0.1538, 0.6735, 0.8556], ["O", 0.1804, 0.7119, 0.6651], ["O", 0.2157, 0.7705, 0.8208], ["N", 0.4038, 0.427, 0.9809], ["O", 0.8618, 0.362, 0.9579], ["O", 0.7083, 0.7386, 0.4878], ["O", 0.0145, 0.5248, 0.6732], ["N", 0.7823, 0.8755, 0.8537], ["O", 0.6029, 0.9949, 0.9047], ["Ga", 0.2079, 0.2004, 0.7259], ["O", 0.9237, 0.8409, 0.7953], ["O", 0.3402, 0.1968, 0.8245], ["O", 0.9032, 0.0889, 0.7976], ["O", 0.5495, 0.2698, 0.862], ["O", 0.6155, 0.2738, 0.5748], ["Ga", 0.5997, 0.3724, 0.9005], ["O", 0.0828, 0.445, 0.7467], ["O", 0.6164, 0.3059, 0.736], ["O", 0.2558, 0.2313, 0.9701], ["Ga", 0.6614, 0.8283, 0.8184], ["N", 0.0711, 0.8826, 0.5399], ["O", 0.7467, 0.1049, 0.8545], ["Ga", 0.3078, 0.8787, 0.9265], ["O", 0.5739, 0.4934, 0.555], ["O", 0.6932, 0.7312, 0.7764], ["O", 0.8377, 0.3727, 0.5585], ["O", 0.6233, 0.0479, 0.6451], ["O", 0.7703, 0.5857, 0.6951], ["O", 0.9252, 0.6018, 0.7531], ["Ga", 0.0318, 0.4343, 0.8298], ["O", 0.1869, 0.3263, 0.6835], ["O", 0.7296, 0.2501, 0.8019], ["Ga", 0.3397, 0.1685, 0.5719], ["O", 0.3978, 0.8751, 0.9708], ["Ga", 0.182, 0.9492, 0.5667], ["O", 0.232, 0.5662, 0.8861], ["N", 0.4276, 0.2663, 0.5404], ["Ga", 0.7586, 0.1242, 0.6466], ["Ga", 0.5324, 0.1076, 0.9339], ["Ga", 0.334, 0.354, 0.5091], ["Ga", 0.0651, 0.8379, 0.9088], ["Ga", 0.1795, 0.1264, 0.9463], ["O", 0.9353, 0.7273, 0.5224], ["Ga", 0.4875, 0.109, 0.6453], ["O", 0.0995, 0.7461, 0.7504], ["O", 0.0494, 0.0965, 0.6107], ["O", 0.4316, 0.0686, 0.5962], ["N", 0.6511, 0.1158, 0.4879], ["Ga", 0.6252, 0.1724, 0.8305], ["O", 0.6268, 0.4136, 0.9525], ["O", 0.9387, 0.2162, 0.8745], ["Ga", 0.3696, 0.799, 0.8345], ["O", 0.5909, 0.6359, 0.6273], ["O", 0.7617, 0.4639, 0.6175], ["O", 0.6272, 0.3391, 0.492], ["O", 0.9868, 0.5849, 0.5892], ["O", 0.9401, 0.3323, 0.8037], ["O", 0.9997, 0.2193, 0.539], ["Ga", 0.9084, 0.4622, 0.5964], ["O", 0.8443, 0.8509, 0.7213], ["Ga", 0.6442, 0.4831, 0.505], ["O", 0.5154, 0.068, 0.8217], ["Ga", 0.7325, 0.3556, 0.7617], ["Ga", 0.894, 0.7669, 0.8428], ["O", 0.4933, 0.557, 0.7553], ["O", 0.7859, 0.5224, 0.5034], ["O", 0.5762, 0.9002, 0.4889], ["O", 0.5954, 0.8547, 0.7048], ["O", 0.6978, 0.9432, 0.7816], ["Ga", 0.7956, 0.4879, 0.846], ["O", 0.2073, 0.2796, 0.4979], ["O", 0.0909, 0.9535, 0.7574], ["O", 0.4083, 0.9989, 0.6688], ["O", 0.6011, 0.6176, 0.9751], ["Ga", 0.745, 0.3123, 0.6], ["Ga", 0.8974, 0.52, 0.7078], ["O", 0.1091, 0.1124, 0.4657], ["Ga", 0.337, 0.3304, 0.652], ["O", 0.9908, 0.8512, 0.956], ["O", 0.3675, 0.3769, 0.4584], ["Ga", 0.3607, 0.7411, 0.5462], ["Ga", 0.703, 0.8462, 0.7389], ["N", 0.2152, 0.9505, 0.6228], ["O", 0.0147, 0.7375, 0.8719], ["O", 0.4916, 0.8406, 0.626], ["N", 0.3217, 0.3493, 0.8926], ["Ga", 0.047, 0.0803, 0.7799], ["O", 0.1617, 0.6135, 0.9771], ["Ga", 0.8039, 0.6597, 0.5192], ["Ga", 0.4531, 0.6974, 0.6361], ["O", 0.374, 0.8885, 0.8792], ["Ga", 0.4955, 0.5277, 0.9511], ["Ga", 0.1543, 0.5448, 0.5157]]}, "structure_after_r2scan": {"lattice_angstrom": [[12.219, 0.0, 0.0], [0.0, 12.219, 0.0], [0.0, 0.0, 34.431]], "sites_fractional": [["In", 0.9836, 0.0118, 0.4402], ["In", 0.229, 0.2418, 0.4398], ["In", 0.9923, 0.4846, 0.4499], ["In", 0.2464, 0.7199, 0.449], ["In", 0.5298, 0.0214, 0.4489], ["In", 0.7374, 0.2521, 0.4532], ["In", 0.4723, 0.4856, 0.4352], ["In", 0.779, 0.7908, 0.4383], ["As", 0.1133, 0.3753, 0.3982], ["As", 0.3761, 0.118, 0.4048], ["As", 0.1236, 0.8683, 0.407], ["As", 0.3679, 0.6299, 0.3948], ["As", 0.6251, 0.371, 0.4], ["As", 0.8592, 0.1372, 0.3988], ["As", 0.6254, 0.8861, 0.3969], ["As", 0.8788, 0.624, 0.4042], ["In", 0.9943, 0.2472, 0.3544], ["In", 0.2467, 0.9916, 0.3583], ["In", 0.0038, 0.7484, 0.3573], ["In", 0.2444, 0.4962, 0.3542], ["In", 0.4986, 0.247, 0.3562], ["In", 0.7531, 0.0044, 0.353], ["In", 0.5027, 0.753, 0.3541], ["In", 0.7499, 0.5005, 0.3567], ["As", 0.125, 0.125, 0.3105], ["As", 0.375, 0.375, 0.3105], ["As", 0.125, 0.625, 0.3105], ["As", 0.375, 0.875, 0.3105], ["As", 0.625, 0.125, 0.3105], ["As", 0.875, 0.375, 0.3105], ["As", 0.625, 0.625, 0.3105], ["As", 0.875, 0.875, 0.3105], ["In", 0.0, 0.0, 0.2662], ["In", 0.25, 0.25, 0.2662], ["In", 0.0, 0.5, 0.2662], ["In", 0.25, 0.75, 0.2662], ["In", 0.5, 0.0, 0.2662], ["In", 0.75, 0.25, 0.2662], ["In", 0.5, 0.5, 0.2662], ["In", 0.75, 0.75, 0.2662], ["As", 0.125, 0.375, 0.2218], ["As", 0.375, 0.125, 0.2218], ["As", 0.125, 0.875, 0.2218], ["As", 0.375, 0.625, 0.2218], ["As", 0.625, 0.375, 0.2218], ["As", 0.875, 0.125, 0.2218], ["As", 0.625, 0.875, 0.2218], ["As", 0.875, 0.625, 0.2218], ["In", 0.0, 0.25, 0.1774], ["In", 0.25, 0.0, 0.1774], ["In", 0.0, 0.75, 0.1774], ["In", 0.25, 0.5, 0.1774], ["In", 0.5, 0.25, 0.1774], ["In", 0.75, 0.0, 0.1774], ["In", 0.5, 0.75, 0.1774], ["In", 0.75, 0.5, 0.1774], ["As", 0.125, 0.125, 0.1331], ["As", 0.375, 0.375, 0.1331], ["As", 0.125, 0.625, 0.1331], ["As", 0.375, 0.875, 0.1331], ["As", 0.625, 0.125, 0.1331], ["As", 0.875, 0.375, 0.1331], ["As", 0.625, 0.625, 0.1331], ["As", 0.875, 0.875, 0.1331], ["In", 0.9931, 0.0077, 0.0865], ["In", 0.2499, 0.2454, 0.0871], ["In", 0.9913, 0.5049, 0.0865], ["In", 0.2462, 0.7544, 0.0921], ["In", 0.505, 0.9972, 0.0873], ["In", 0.7576, 0.2424, 0.0889], ["In", 0.5022, 0.5004, 0.0898], ["In", 0.7521, 0.7477, 0.0841], ["As", 0.117, 0.376, 0.0447], ["As", 0.3929, 0.1373, 0.0437], ["As", 0.1312, 0.877, 0.0455], ["As", 0.3846, 0.6428, 0.0517], ["As", 0.6415, 0.3833, 0.0488], ["As", 0.882, 0.1401, 0.0378], ["As", 0.6218, 0.8684, 0.0379], ["As", 0.8707, 0.618, 0.0336], ["In", 0.0051, 0.2953, 0.9847], ["In", 0.2974, 0.9726, 0.0103], ["In", 0.0355, 0.7302, 0.0009], ["In", 0.2618, 0.5084, 0.0142], ["In", 0.5239, 0.2824, 0.9979], ["In", 0.7272, 0.0267, 0.0008], ["In", 0.4889, 0.7369, 0.9924], ["In", 0.7284, 0.481, 0.9867], ["O", 0.8392, 0.0565, 0.6817], ["O", 0.5094, 0.7259, 0.5477], ["Ga", 0.7892, 0.6233, 0.7779], ["Ga", 0.5906, 0.313, 0.6868], ["Ga", 0.9265, 0.8825, 0.5189], ["O", 0.7862, 0.917, 0.5467], ["O", 0.3161, 0.8724, 0.5647], ["O", 0.0494, 0.3574, 0.9261], ["O", 0.3856, 0.6453, 0.9494], ["N", 0.8515, 0.9271, 0.4727], ["Ga", 0.0847, 0.3948, 0.6513], ["N", 0.981, 0.343, 0.6197], ["N", 0.1953, 0.7802, 0.9127], ["Ga", 0.1967, 0.8588, 0.7777], ["O", 0.6957, 0.2646, 0.6535], ["Ga", 0.5757, 0.2178, 0.5236], ["Ga", 0.4955, 0.367, 0.5766], ["Ga", 0.1614, 0.3214, 0.8938], ["O", 0.445, 0.2258, 0.9466], ["O", 0.0256, 0.4595, 0.5104], ["O", 0.0416, 0.7612, 0.6153], ["Ga", 0.3264, 0.3231, 0.9518], ["Ga", 0.308, 0.9909, 0.7107], ["Ga", 0.2283, 0.4381, 0.7268], ["O", 0.2785, 0.8498, 0.7284], ["O", 0.3611, 0.648, 0.5956], ["Ga", 0.3916, 0.2238, 0.8787], ["O", 0.1455, 0.5919, 0.4668], ["O", 0.8154, 0.6419, 0.8327], ["Ga", 0.6846, 0.5419, 0.6554], ["Ga", 0.9284, 0.3425, 0.5194], ["O", 0.0114, 0.8828, 0.6848], ["O", 0.5698, 0.4613, 0.6766], ["O", 0.6027, 0.1207, 0.9782], ["O", 0.7326, 0.6868, 0.5691], ["Ga", 0.7626, 0.8262, 0.5878], ["O", 0.7992, 0.005, 0.9413], ["Ga", 0.5922, 0.6297, 0.5753], ["O", 0.2274, 0.9937, 0.9538], ["Ga", 0.0742, 0.621, 0.636], ["O", 0.3526, 0.43, 0.6939], ["Ga", 0.3677, 0.0715, 0.7996], ["O", 0.7363, 0.4039, 0.8814], ["Ga", 0.2665, 0.701, 0.7107], ["Ga", 0.9819, 0.3285, 0.753], ["Ga", 0.3684, 0.5691, 0.787], ["Ga", 0.7399, 0.9869, 0.8917], ["Ga", 0.2655, 0.3206, 0.8104], ["Ga", 0.3659, 0.9287, 0.6147], ["O", 0.9289, 0.4642, 0.8685], ["O", 0.345, 0.4447, 0.8197], ["O", 0.5441, 0.5788, 0.4802], ["O", 0.0051, 0.982, 0.8958], ["Ga", 0.1191, 0.8476, 0.6502], ["O", 0.4111, 0.0814, 0.8958], ["O", 0.1146, 0.0965, 0.8249], ["O", 0.8549, 0.3768, 0.7291], ["O", 0.3898, 0.4119, 0.6114], ["Ga", 0.4884, 0.969, 0.8662], ["Ga", 0.9842, 0.8449, 0.7411], ["Ga", 0.7103, 0.9665, 0.5011], ["O", 0.1793, 0.5035, 0.628], ["O", 0.1987, 0.0897, 0.6909], ["O", 0.3691, 0.7381, 0.4924], ["O", 0.0801, 0.5726, 0.8189], ["Ga", 0.8245, 0.9625, 0.807], ["O", 0.8853, 0.3318, 0.4689], ["O", 0.2683, 0.2157, 0.6206], ["O", 0.4018, 0.658, 0.6857], ["Ga", 0.046, 0.7313, 0.5615], ["O", 0.8148, 0.1728, 0.6011], ["O", 0.0571, 0.1986, 0.7463], ["Ga", 0.1725, 0.0976, 0.6382], ["Ga", 0.0467, 0.1122, 0.8703], ["O", 0.2177, 0.0897, 0.5503], ["Ga", 0.8477, 0.2104, 0.8304], ["O", 0.1636, 0.1674, 0.8971], ["Ga", 0.2395, 0.6494, 0.9359], ["Ga", 0.9035, 0.358, 0.9074], ["O", 0.2578, 0.3137, 0.7576], ["O", 0.4915, 0.4956, 0.8968], ["N", 0.2461, 0.585, 0.7486], ["O", 0.4632, 0.2434, 0.6661], ["O", 0.5203, 0.8441, 0.8341], ["O", 0.1395, 0.3432, 0.8402], ["Ga", 0.355, 0.4967, 0.8709], ["Ga", 0.6148, 0.8923, 0.6554], ["Ga", 0.1189, 0.16, 0.5164], ["O", 0.316, 0.0972, 0.75], ["Ga", 0.4628, 0.5274, 0.707], ["O", 0.2717, 0.4679, 0.5402], ["Ga", 0.5396, 0.7395, 0.4947], ["Ga", 0.9647, 0.2069, 0.5963], ["Ga", 0.947, 0.9997, 0.9473], ["O", 0.1817, 0.6624, 0.5489], ["O", 0.7412, 0.4832, 0.7934], ["Ga", 0.8652, 0.9133, 0.6721], ["Ga", 0.2879, 0.5161, 0.5919], ["O", 0.3872, 0.6461, 0.8328], ["O", 0.0199, 0.1216, 0.9635], ["O", 0.3234, 0.9278, 0.8032], ["Ga", 0.0873, 0.6004, 0.7654], ["N", 0.7578, 0.8518, 0.6386], ["Ga", 0.1457, 0.6731, 0.8565], ["O", 0.1767, 0.7124, 0.6679], ["O", 0.21, 0.7702, 0.8226], ["N", 0.3911, 0.4254, 0.9839], ["O", 0.8565, 0.371, 0.9587], ["O", 0.6994, 0.7365, 0.4887], ["O", 0.0109, 0.5238, 0.6742], ["N", 0.7753, 0.8776, 0.8533], ["O", 0.5938, 0.9877, 0.9055], ["Ga", 0.2025, 0.1999, 0.7271], ["O", 0.9197, 0.8445, 0.7958], ["O", 0.3361, 0.1987, 0.8279], ["O", 0.8952, 0.0922, 0.7986], ["O", 0.5422, 0.2642, 0.87], ["O", 0.6126, 0.2697, 0.576], ["Ga", 0.5963, 0.3827, 0.8987], ["O", 0.078, 0.4449, 0.7483], ["O", 0.613, 0.3027, 0.7376], ["O", 0.2097, 0.2488, 0.973], ["Ga", 0.6561, 0.8292, 0.8175], ["N", 0.0616, 0.8812, 0.5424], ["O", 0.7385, 0.1076, 0.8568], ["Ga", 0.3038, 0.8807, 0.9278], ["O", 0.5671, 0.49, 0.5564], ["O", 0.687, 0.7317, 0.7757], ["O", 0.8354, 0.3702, 0.5597], ["O", 0.6188, 0.0458, 0.6457], ["O", 0.766, 0.5865, 0.6957], ["O", 0.9221, 0.6027, 0.7533], ["Ga", 0.026, 0.4343, 0.8293], ["O", 0.1824, 0.3244, 0.6854], ["O", 0.7192, 0.2584, 0.8061], ["Ga", 0.3348, 0.1655, 0.5732], ["O", 0.3961, 0.8754, 0.9718], ["Ga", 0.1756, 0.9459, 0.5679], ["O", 0.2241, 0.5692, 0.8878], ["N", 0.4231, 0.2627, 0.5418], ["Ga", 0.7535, 0.1233, 0.648], ["Ga", 0.5167, 0.0942, 0.9362], ["Ga", 0.3292, 0.3511, 0.5105], ["Ga", 0.0587, 0.8396, 0.91], ["Ga", 0.1664, 0.1261, 0.9483], ["O", 0.9264, 0.7252, 0.5246], ["Ga", 0.4823, 0.1053, 0.6466], ["O", 0.0953, 0.7477, 0.7525], ["O", 0.0424, 0.0956, 0.6152], ["O", 0.4265, 0.0652, 0.5974], ["N", 0.6461, 0.1129, 0.489], ["Ga", 0.6166, 0.1751, 0.834], ["O", 0.6084, 0.3912, 0.952], ["O", 0.9298, 0.22, 0.8759], ["Ga", 0.3643, 0.7966, 0.8357], ["O", 0.5846, 0.6329, 0.6285], ["O", 0.76, 0.4622, 0.6189], ["O", 0.6221, 0.3364, 0.4937], ["O", 0.9887, 0.5823, 0.5897], ["O", 0.934, 0.3314, 0.804], ["O", 0.9962, 0.2158, 0.5407], ["Ga", 0.9062, 0.4612, 0.5968], ["O", 0.8411, 0.8473, 0.7217], ["Ga", 0.6371, 0.4808, 0.506], ["O", 0.5116, 0.07, 0.8224], ["Ga", 0.7265, 0.3568, 0.7633], ["Ga", 0.8893, 0.7712, 0.8431], ["O", 0.4877, 0.5492, 0.7571], ["O", 0.7789, 0.52, 0.5046], ["O", 0.5683, 0.8982, 0.4903], ["O", 0.5905, 0.8552, 0.7049], ["O", 0.6937, 0.9441, 0.781], ["Ga", 0.7929, 0.495, 0.8452], ["O", 0.204, 0.2749, 0.4992], ["O", 0.086, 0.9556, 0.7593], ["O", 0.403, 0.9966, 0.6705], ["O", 0.5951, 0.6038, 0.9748], ["Ga", 0.7419, 0.3107, 0.6009], ["Ga", 0.8929, 0.5203, 0.7083], ["O", 0.103, 0.1081, 0.467], ["Ga", 0.3345, 0.3261, 0.6541], ["O", 0.9843, 0.8523, 0.9573], ["O", 0.3622, 0.3766, 0.4601], ["Ga", 0.3465, 0.735, 0.5469], ["Ga", 0.6991, 0.8469, 0.7384], ["N", 0.2111, 0.9492, 0.6242], ["O", 0.0087, 0.7399, 0.8727], ["O", 0.4864, 0.8381, 0.627], ["N", 0.3119, 0.3502, 0.8966], ["Ga", 0.0397, 0.0825, 0.7811], ["O", 0.1552, 0.6155, 0.979], ["Ga", 0.7951, 0.6579, 0.5199], ["Ga", 0.4474, 0.6954, 0.6375], ["O", 0.3781, 0.8744, 0.8823], ["Ga", 0.4818, 0.5202, 0.9529], ["Ga", 0.1513, 0.5428, 0.5171]]}, "definitions": "The barrier for holes is the channel's valence edge less the insulator's, and that for electrons is the insulator's conduction edge less the channel's. By our own rule, the glass's valence edge passes over one filled level for every 20 anions, which in oxides usually puts it 0.2 to 0.7 eV under the highest, and with nitrogen can put it further. Its conduction edge passes over up to as many empty levels that are spread over fewer than ten atoms.", "run_times": ["r²SCAN and HSE06 on the channel's crystal in our DFT code (8 atoms): 52 s on 16 vCPUs (AMD EPYC).", "melt, quench and vibrations of the glass with PET-MAD, 6 runs (124 atoms): 2,705 to 3,780 s each on 4 vCPUs (AMD EPYC).", "r²SCAN relaxation of the glass in our DFT code, 6 runs (124 atoms): 162 to 2,187 s each on 16 vCPUs (AMD EPYC, Intel Xeon).", "levels of the glass in our DFT code, once with HSE06 and twice with dielectric-dependent PBE0, 6 runs (124 atoms): 413 to 1,172 s each on 16 vCPUs (AMD EPYC, Intel Xeon).", "melt and quench of the insulator on the channel with PET-MAD, 10 runs (284 atoms): 1,095 to 2,236 s each on 16 vCPUs (AMD EPYC, Intel Xeon).", "r²SCAN relaxation of the stack in our DFT code, 10 runs (284 atoms): 265 to 1,546 s each on 16 vCPUs (AMD EPYC, Intel Xeon)."]}